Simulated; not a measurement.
{"formula": "Ba2AlIr3O12", "space_group": "R-3m", "property": "electric field gradients and quadrupole couplings", "method": {"name": "r²SCAN", "program": "dft", "known_error": "These runs use the DFT code's usual PAW data, as the ground state did."}, "notes": ["The gradients are for atoms at rest. Vzz is the tensor's principal value of largest size. A coupling is the size of eQVzz/h, for the isotope's tabulated quadrupole moment Q (Stone, IAEA, INDC(NDS)-0833, 2021). A site's number counts its element's sites in the structure's order.", "Spin–orbit coupling is left out, which can move the gradients at and beside Ir. In our tests it moved some heavy elements' by next to nothing, and Bi's in Bi₂Se₃ by over half.", "The gradient at Ir depends on how its open d shell is filled, which spin–orbit coupling, left out here, can change. In our tests on four salts of Fe with nearly degenerate d orbitals, the splittings were mostly 1.6 to 3 times too large.", "The remaining notes are on the crystal's structure and ground state.", "Without a U, r²SCAN can turn an insulating oxide or halide with moments into a metal.", "The magnetic orders were compared without spin–orbit coupling, which is strong on Ir, and can change which is lowest.", "r²SCAN can give a metal moments that are too large, or that the real one lacks, and can choose the wrong order."], "caution": "Some of these results are doubtful; see the notes after them.", "structure": {"cell": {"a": 7.112, "c": 16.808}, "sites": [["Ba", "6c", 0, 0, 0.3499], ["Al", "3a", 0, 0, 0], ["Ir", "9d", 0.5, 0, 0.5], ["O", "18h", 0.1249, 0.8751, 0.9396], ["O", "18h", 0.1318, 0.8682, 0.2014]], "relaxed_in": "r²SCAN", "starting_structure": "a calculated one from the Alexandria database"}, "values": {"sites": {"Ba": {"Vzz_1e21_V_per_m2": -3.34, "asymmetry": 0.45, "isotope": "137Ba", "quadrupole_coupling_size_MHz": 19.1, "highest_NQR_line_MHz": 9.85}, "Al": {"Vzz_1e21_V_per_m2": -0.09, "asymmetry": 0.28, "isotope": "27Al", "quadrupole_coupling_size_MHz": 0.306, "highest_NQR_line_MHz": 0.09}, "Ir": {"Vzz_1e21_V_per_m2": -24.8, "asymmetry": 0.26, "Vzz_axis": "towards a neighbouring O", "isotope": "191Ir", "quadrupole_coupling_size_MHz": 489, "highest_NQR_line_MHz": 247}, "O1": {"Vzz_1e21_V_per_m2": 4.09, "asymmetry": 0.36, "isotope": "17O", "quadrupole_coupling_size_MHz": 2.53, "highest_NQR_line_MHz": 0.741}, "O2": {"Vzz_1e21_V_per_m2": 9.94, "asymmetry": 0.6, "isotope": "17O", "quadrupole_coupling_size_MHz": 6.15, "highest_NQR_line_MHz": 1.74}}}, "ground_state": {"method": "r²SCAN", "program": "dft", "energy_above_hull_meV_per_atom": 77, "magnetic_order": "antiferromagnetic", "kind_of_order_is_decided_in_this_method": false}, "notes_on_the_results": {"notes": ["By Löwdin's projections in the DFT code, Ir's d orbitals hold 6.60 electrons, and dxy + dx²−y² − (dxz + dyz)/2 − dz² is +0.15, with z along the axis of Vzz. These counts move charge from anions to cations, so they compare only between sites with like neighbours, and to about 0.03 electron. A positive imbalance makes Vzz more positive, but uneven p orbitals, which aren't counted, often outweigh it.", "The gradient at Ir is less sure than the known error says.", "At Ba, Al, O1 and O2, a coarser mesh of k-points may change the gradient by up to a quarter, or by 0.04 × 10²¹ V/m² where it is small.", "The gradients are those of the magnetic state, whose order, uneven filling of the orbitals or slight distortion can give a site a gradient or an asymmetry that the structure's symmetry forbids. Where it makes a site's atoms differ, the largest is given. Vzz runs from −24.8 to −19.8 at Ir, from +3.91 to +4.09 at O1 and from +9.46 to +9.94 at O2. An NQR line leaves out the hyperfine field of that order, which would split it.", "The remaining notes are on the crystal's structure and ground state.", "In its magnetic order, a distortion shifts atoms by up to 0.10 Å, which is averaged out in the structure that is given.", "Spin–orbit coupling takes the ground state's density of states at the Fermi level from 0.11 to 0.19 per eV per atom."]}, "run_times": {"this_property": ["r²SCAN single point with electric field gradients (36 atoms, 240 k-points, spin-polarised): 3.5 min on 16 vCPUs (Intel Xeon).", "r²SCAN single point with electric field gradients on a coarser k-mesh as a check (36 atoms, 108 k-points, spin-polarised): 2.6 min on 16 vCPUs (Intel Xeon).", "r²SCAN single point (36 atoms, 256 k-points, spin-polarised): 1.9 min on 16 vCPUs (AMD EPYC).", "Together these used 2.1 vCPU-hours."]}}